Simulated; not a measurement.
{"formula": "MgIr4Zn2Sn", "space_group": "P4/mmm", "property": "relaxed structure and formation energy", "method": {"name": "r²SCAN", "program": "our DFT code", "known_error": "On alloys and other crystals with few anions or none in our tests, it missed measured formation enthalpies by 0.05 eV per atom and volumes by 1.5% on average. Its competing phases and elements may have used any of our builds. Put on one zero, their energies agreed within 0.13 meV per atom in nine of ten, but about one magnetic run in fifty ended in another state."}, "notes": ["A learned potential took the relaxation's first steps, and DFT finished it. No distortion of lower symmetry was looked for, except any that an order of spins or orbitals brings, so the crystal may be unstable against one.", "The values with spin–orbit coupling rest on a further run, with no atom moved. All the others leave it out. In our tests on six compounds, our DFT code and VASP differed by 0.01 eV per atom on average in the coupling's effect on the formation energy.", "The hull is built from a list of measured and predicted phases of these elements, in the same method. Most of those were relaxed by a learned potential and then loosely by DFT, which in a few left the potential's cell as it was.", "In our tests the cohesive energies of 22 transition metals missed by 0.4 eV per atom on average, and a compound carries its elements' errors in proportion.", "The states at the Fermi level are averaged over about 0.1 eV.", "A label such as Zn1 counts that element's sites, in the structure's order.", "Our list of phases has no other structure of this formula, so none was compared.", "r²SCAN puts grey tin, the reference for Sn, about 0.1 eV per atom too far below white tin, the metal (against the real difference in Mehl et al., arXiv:2010.07168). So a metal's formation energy can be about 0.1 eV too high for each Sn atom, as our fit to measured intermetallics also finds, with a wide scatter. That changes its energy above the hull only where elemental Sn is a competing phase."], "structure": {"cell": {"a": 4.363, "c": 6.14}, "sites": [["Mg", "1a", 0, 0, 0], ["Ir", "4i", 0, 0.5, 0.2481], ["Zn", "1b", 0, 0, 0.5], ["Zn", "1c", 0.5, 0.5, 0], ["Sn", "1d", 0.5, 0.5, 0.5]], "relaxed_in": "r²SCAN", "before_relaxation": {"source": "a calculated one from the Open Quantum Materials Database", "space_group": "P4/mmm", "cell": {"a": 4.4, "c": 6.207}, "sites": [["Mg", "1a", 0, 0, 0], ["Ir", "4i", 0, 0.5, 0.2486], ["Zn", "1b", 0, 0, 0.5], ["Zn", "1c", 0.5, 0.5, 0], ["Sn", "1d", 0.5, 0.5, 0.5]]}}, "values": {"formation_energy_eV_per_atom": -0.281, "energy_above_hull_meV_per_atom": 31, "cohesive_energy_eV_per_atom": 4.83, "band_gap_eV": 0.0, "states_at_fermi_level_per_eV_per_atom": 0.23, "unenhanced_sommerfeld_coefficient_mJ_per_K2_per_mol_of_atoms": 0.55, "density_g_per_cm3": 14.81, "volume_Å3_per_atom": 14.61, "magnetic_order": "none", "formation_energy_with_spin_orbit_eV_per_atom": -0.25, "band_gap_with_spin_orbit_eV": 0.0, "states_at_fermi_level_with_spin_orbit_per_eV_per_atom": 0.26, "dimensions_of_bonding": 3, "is_polar": false, "nearest_neighbours_Å": {"Ir–Zn": 2.66, "Mg–Ir": 2.66, "Ir–Sn": 2.67}, "neighbours": {"Mg": "8 Ir at 2.66 Å and 6 Zn (2 at 3.07 and 4 at 3.09 Å)", "Ir": "2 Mg at 2.66 Å, 4 Zn (2 at 2.66 and 2 at 2.67 Å), 2 Sn at 2.67 Å and 6 Ir (1 at 3.05 and 5 at 3.09 Å)", "Zn1": "8 Ir at 2.67 Å, 2 Mg at 3.07 Å and 4 Sn at 3.09 Å", "Zn2": "8 Ir at 2.66 Å, 2 Sn at 3.07 Å and 4 Mg at 3.09 Å", "Sn": "8 Ir at 2.67 Å and 6 Zn (2 at 3.07 and 4 at 3.09 Å)"}, "lowest_mixture_of_other_formulas": [{"formula": "IrZn", "space_group": "C2/m", "share_of_atoms": 0.5, "formation_energy_eV_per_atom": -0.24, "structure_is_from": "OQMD"}, {"formula": "Mg2Ir3Sn", "space_group": "P-3m1", "share_of_atoms": 0.375, "formation_energy_eV_per_atom": -0.427, "structure_is_by_analogy": true}, {"formula": "IrSn", "space_group": "P6_3/mmc", "share_of_atoms": 0.125, "formation_energy_eV_per_atom": -0.253, "structure_is_from": "the Materials Project"}], "energy_above_that_mixture_meV_per_atom": 31}, "notes_on_the_results": {"notes": ["The formation energy is relative to hcp Mg, fcc Ir, hcp Zn and grey Sn.", "No lower state came from starting with parallel spins."]}, "run_times": {"relaxation_and_ground_state": ["The learned potential PET-MAD, first guess at the structure, which DFT may not use (8 atoms): 12 s on 4 vCPUs (AMD EPYC).", "Our DFT code, r²SCAN single point, 5 runs (8 atoms): from 7 s (256 k-points, light settings) to 11 s (256 k-points, spin-polarised, light settings) on 4 vCPUs (AMD EPYC), summing to 51 s.", "Our DFT code, r²SCAN relaxation (8 atoms, 360 k-points, 5 steps): 18 s on 4 vCPUs (AMD EPYC).", "Our DFT code, r²SCAN single point with band energies (8 atoms, 392 k-points, bands at 186 k-points): 20 s on 4 vCPUs (AMD EPYC).", "Our DFT code, r²SCAN single point with density of states (8 atoms, 245 k-points, 1,960-point k-mesh for the density of states): 14 s on 4 vCPUs (AMD EPYC).", "Our DFT code, r²SCAN+SOC single point with density of states (8 atoms, 245 k-points, 1,960-point k-mesh for the density of states): 19 s on 16 vCPUs (AMD EPYC).", "Together these used 13 vCPU-minutes."]}}